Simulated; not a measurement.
{"formula": "NaOsO3", "space_group": "Pnma", "property": "relaxed structure and ground state", "method": {"name": "PBE+D3", "program": "dft", "in_general": "The crystal is relaxed with density functional theory in a plane-wave PAW code, using PBE+D3, with spin. That is PBE, a GGA functional, with the D3(BJ) correction for dispersion forces. DFT starts from a learned potential's guess (PET-MAD or PET-OMat) where that lies near the starting structure, and from the starting structure too where the guess goes far. A few collinear magnetic orders are tried wherever a moment survives, and the relaxation keeps the starting symmetry unless such an order lowers it. All this is at 0 K, for perfectly ordered crystals, without zero-point energy, spin–orbit coupling or a Hubbard U."}, "structure": {"cell": {"a": 5.388, "b": 7.577, "c": 5.328}, "sites": [["Na", "4c", 0.0375, 0.25, 0.4906], ["Os", "4a", 0, 0, 0], ["O", "4c", 0.4893, 0.25, 0.5838], ["O", "8d", 0.209, 0.5421, 0.7076]], "relaxed_in": "PBE+D3", "starting_structure": "a calculated one from the Materials Project", "before_relaxation": {"space_group": "Pnma", "cell": {"a": 5.4, "b": 7.564, "c": 5.301}, "sites": [["Na", "4c", 0.0426, 0.25, 0.4888], ["Os", "4a", 0, 0, 0], ["O", "4c", 0.4769, 0.25, 0.5874], ["O", "8d", 0.2069, 0.5451, 0.7044]]}}, "values": {"volume_Å3_per_atom": 10.88, "density_g_per_cm3": 7.98, "formation_energy_eV_per_atom": -1.303, "band_gap_eV": 0.11, "least_direct_gap_eV": 0.23, "magnetic_order": "antiferromagnetic", "net_spin_moment_μB_per_formula_unit": 0.0, "largest_atomic_spin_moment_μB": 0.74}, "notes_on_the_results": {"notes": ["Relaxed NaOsO₃: space group Pnma, 20 atoms in the primitive cell, 10.88 Å³ per atom, 7.98 g/cm³", "Neighbours: Na has 10 O (8 at 2.28 to 2.66 and 2 at 3.00 to 3.07 Å) [2 more O at 3.26 Å]. Os has 6 O at 1.95 Å [OsO₆ octahedron]. O1 has 2 Os at 1.95 Å (153° apart) and 4 Na (2 at 2.28 to 2.48 and 2 at 3.00 to 3.07 Å). O2 has 2 Os at 1.95 Å (153° apart) and 3 Na (1 at 2.32, 1 at 2.57 and 1 at 2.66 Å). The shortest Na–Os distance is 3.13 Å, Na–Na 3.72 Å and Os–Os 3.79 Å.", "Formation energy: −1.303 eV per atom, from bcc Na (space group Im-3m), hcp Os (space group P6_3/mmc) and O₂ molecules.", "Magnetism: antiferromagnetic, with no net moment. Spins are opposed in all of the Os–Os pairs at 3.79 Å and in none at 5.33 Å. The spins form alternating (110) layers, 2.2 Å apart. The pairs that O bridges at over 140° are Os–O–Os at 3.79 Å (153°), all opposed. The moments within atomic spheres, whose radii are about 0.4 of each atom's shortest bond and so grow with it, are Os ±0.74 μB.", "This is the lowest state found from 19 collinear starts. On the structure relaxed from parallel spins, rougher runs with fewer k-points give the states these energies in meV per Os, by the share of Os–Os pairs that are opposed: this order (all at 3.78 Å and none at 5.33 Å), −52; 5/6 at 3.78 Å and none at 5.33 Å (0.5 μB on Os), −10.4; 2/3 at 3.78 Å and none at 5.33 Å (0.5 μB on Os), −4.6; 2/3 at 3.78 Å and all at 5.33 Å (0.4 μB on Os), −4.1; no moments, 0. With each relaxed and with the full k-points, this state lies 58 meV per Os below the state without moments.", "Band gap (PBE+D3): 0.11 eV, indirect, from a point near k = (0.01, 0.27, 0.22) to a point near k = (0.01, 0.46, 0.03). At their nearest, the two edges' k-points lie 0.28 Å⁻¹ apart. The least direct gap is 0.23 eV, at a point near k = (0.26, 0.03, 0.26). Here k is in the reciprocal axes of the conventional cell."]}, "run_times": {"this_calculation": ["PBE+D3 single point, 11 runs (20 atoms): from 6 s (100 k-points, light settings) to 19 s (96 k-points, spin-polarised, light settings) on 4 vCPUs (AMD EPYC), summing to 2.0 min.", "PBE+D3 single point, 14 runs: from 7 s (20 atoms, 420 k-points) to 41 s (40 atoms, 48 k-points, spin-polarised, light settings) on 16 vCPUs, summing to 3.6 min.", "PBE+D3 relaxation, 5 runs (20 atoms): from 9 s (420 k-points, 4 steps) to 16 s (96 k-points, spin-polarised, 5 steps) on 16 vCPUs (AMD EPYC), summing to 69 s.", "PBE+D3 single point (20 atoms, 96 k-points, spin-polarised, light settings): 22 s on 16 vCPUs (Intel Xeon).", "PBE+D3 single point with band energies, 4 runs (20 atoms, 200 k-points, spin-polarised): from 9 s (bands at 10 k-points) to 35 s (bands at 182 k-points) on 16 vCPUs (AMD EPYC), summing to 80 s.", "s-dftd3, D3 dispersion energies at several volumes (20 atoms): 1 s on 4 vCPUs (Intel Xeon).", "Together these used 1.9 vCPU-hours."]}}